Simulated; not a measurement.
{"series": "Cl on Te in CdTe", "what_changes": "the dopant's concentration, and with it the shape of its ordered array", "about": "These values are gathered from the members' own records, and the series may have further members that aren't given here. A pair of members is compared in the methods that have both. The methods disagree on it if two put it in opposite orders, each by more than any stated margin, and it's otherwise too close to tell if one is within that margin. Signs are counted likewise. A percentage is null where the mean size is within the margin. Agreement between methods doesn't show that they're right.", "quantities": [{"quantity": "free electrons for each dopant, with holes negative", "methods_and_checks": ["Plane-wave PAW calculations in VASP 6.6.1 (our patched build) of ordered supercells with the undoped lattice, on r²SCAN's structures (with rVV10 in a layered host), with no spin–orbit coupling. Our own script unfolds their bands onto the host's."], "members": [{"member": "1.56% of the Te sites (2.3×10²⁰ cm⁻³)", "r²SCAN": 1.0, "TASK": 1.0, "LAK": 1.0}, {"member": "3.12% of the Te sites (4.5×10²⁰ cm⁻³)", "note": "In HSE06, r²SCAN, TASK and LAK its effect on the Fermi level is uncertain.", "HSE06": 1.0, "r²SCAN": 1.0, "TASK": 1.0, "LAK": 1.0}, {"member": "6.25% of the Te sites (9.0×10²⁰ cm⁻³)", "note": "In HSE06, r²SCAN, TASK and LAK its effect on the Fermi level is uncertain. In HSE06, r²SCAN, TASK and LAK it mixes so much with the band that its mass is rough.", "HSE06": 1.0, "r²SCAN": 1.0, "TASK": 1.0, "LAK": 1.0}], "agreement": {"margin": 0.15, "all methods": {"on_each_member's_sign": {"agree": 3, "disagree": 0}, "on_each_pair's_order": {"agree": 0, "disagree": 0, "too_close_to_tell": 3}}, "TASK against r²SCAN": {"on_each_member's_sign": {"agree": 3, "disagree": 0}, "on_each_pair's_order": {"agree": 0, "disagree": 0, "too_close_to_tell": 3}, "mean_difference": 0.0, "mean_absolute_difference_as_percent_of_the_mean_size": 0.0, "mean_absolute_difference_in_changes_between_members_as_percent_of_their_mean_size": null}, "LAK against r²SCAN": {"on_each_member's_sign": {"agree": 3, "disagree": 0}, "on_each_pair's_order": {"agree": 0, "disagree": 0, "too_close_to_tell": 3}, "mean_difference": 0.0, "mean_absolute_difference_as_percent_of_the_mean_size": 0.0, "mean_absolute_difference_in_changes_between_members_as_percent_of_their_mean_size": null}, "HSE06 against r²SCAN": {"on_each_member's_sign": {"agree": 2, "disagree": 0}, "on_each_pair's_order": {"agree": 0, "disagree": 0, "too_close_to_tell": 1}, "mean_difference": 0.0, "mean_absolute_difference_as_percent_of_the_mean_size": 0.0, "mean_absolute_difference_in_changes_between_members_as_percent_of_their_mean_size": null}}}, {"quantity": "the change in the gap between the host's band edges, at the undoped lattice, in eV", "methods_and_checks": ["Plane-wave PAW calculations in VASP 6.6.1 (our patched build) of ordered supercells with the undoped lattice, on r²SCAN's structures (with rVV10 in a layered host), with no spin–orbit coupling. Our own script unfolds their bands onto the host's. None of these functionals has the carriers' dynamical screening, which narrows a real doped crystal's gap, and only the hybrid has part of their exchange. The gap's narrowing by carriers missed our check: for Si in β-Ga₂O₃ and Zn in GaAs, HSE06 gave only about 12% of that inferred from measurements, and the meta-GGAs about 5%. For 11 isovalent dopants in tetrahedral hosts and In₂O₃, HSE06's change of gap, with the lattice free, always had the measured sign, and a median error of 0.02 eV, or 18% (15 to 34% in the meta-GGAs). It missed our check on the differences between one host's dopants. The array's shape matters. For 147 dopants in two shapes of cell, scaled to one concentration, r²SCAN's change of gap differed by a median of 0.012 eV (28% of it), and for one in ten by over 0.04 eV, or more than its own size. The edges are the host's own, at Γ and at Γ, and each is the mean of any states that the dopant splits, at one k-point of the cell. Its own states, a split-off one or another valley may lie further into the gap."], "members": [{"member": "1.56% of the Te sites (2.3×10²⁰ cm⁻³)", "r²SCAN": -0.057, "TASK": -0.06, "LAK": -0.069}, {"member": "3.12% of the Te sites (4.5×10²⁰ cm⁻³)", "note": "In HSE06, r²SCAN, TASK and LAK its effect on the Fermi level is uncertain.", "HSE06": -0.115, "r²SCAN": -0.083, "TASK": -0.089, "LAK": -0.1}, {"member": "6.25% of the Te sites (9.0×10²⁰ cm⁻³)", "note": "In HSE06, r²SCAN, TASK and LAK its effect on the Fermi level is uncertain. In HSE06, r²SCAN, TASK and LAK it mixes so much with the band that its mass is rough.", "HSE06": -0.181, "r²SCAN": -0.143, "TASK": -0.154, "LAK": -0.165}], "agreement": {"margin": 0.01, "all methods": {"on_each_member's_sign": {"agree": 3, "disagree": 0}, "on_each_pair's_order": {"agree": 3, "disagree": 0}}, "TASK against r²SCAN": {"on_each_member's_sign": {"agree": 3, "disagree": 0}, "on_each_pair's_order": {"agree": 3, "disagree": 0}, "mean_difference": -0.00667, "mean_absolute_difference_as_percent_of_the_mean_size": 7.1, "mean_absolute_difference_in_changes_between_members_as_percent_of_their_mean_size": 9.3}, "LAK against r²SCAN": {"on_each_member's_sign": {"agree": 3, "disagree": 0}, "on_each_pair's_order": {"agree": 3, "disagree": 0}, "mean_difference": -0.017, "mean_absolute_difference_as_percent_of_the_mean_size": 18.0, "mean_absolute_difference_in_changes_between_members_as_percent_of_their_mean_size": 11.6}, "HSE06 against r²SCAN": {"on_each_member's_sign": {"agree": 2, "disagree": 0}, "on_each_pair's_order": {"agree": 1, "disagree": 0}, "mean_difference": -0.035, "mean_absolute_difference_as_percent_of_the_mean_size": 31.0, "mean_absolute_difference_in_changes_between_members_as_percent_of_their_mean_size": 10.0}}}, {"quantity": "the change in the gap once the lattice is free, in eV", "methods_and_checks": ["Plane-wave PAW calculations in VASP 6.6.1 (our patched build) of ordered supercells with the undoped lattice, on r²SCAN's structures (with rVV10 in a layered host), with no spin–orbit coupling. Our own script unfolds their bands onto the host's. None of these functionals has the carriers' dynamical screening, which narrows a real doped crystal's gap, and only the hybrid has part of their exchange. The gap's narrowing by carriers missed our check: for Si in β-Ga₂O₃ and Zn in GaAs, HSE06 gave only about 12% of that inferred from measurements, and the meta-GGAs about 5%. For 11 isovalent dopants in tetrahedral hosts and In₂O₃, HSE06's change of gap, with the lattice free, always had the measured sign, and a median error of 0.02 eV, or 18% (15 to 34% in the meta-GGAs). It missed our check on the differences between one host's dopants. The array's shape matters. For 147 dopants in two shapes of cell, scaled to one concentration, r²SCAN's change of gap differed by a median of 0.012 eV (28% of it), and for one in ten by over 0.04 eV, or more than its own size. The edges are the host's own, at Γ and at Γ, and each is the mean of any states that the dopant splits, at one k-point of the cell. Its own states, a split-off one or another valley may lie further into the gap. To that is added the undoped host's change of gap, in r²SCAN, under the strain that would free the doped cell."], "members": [{"member": "1.56% of the Te sites (2.3×10²⁰ cm⁻³)", "r²SCAN": -0.061, "TASK": -0.064, "LAK": -0.073}, {"member": "3.12% of the Te sites (4.5×10²⁰ cm⁻³)", "note": "In HSE06, r²SCAN, TASK and LAK its effect on the Fermi level is uncertain.", "HSE06": -0.12, "r²SCAN": -0.088, "TASK": -0.093, "LAK": -0.104}, {"member": "6.25% of the Te sites (9.0×10²⁰ cm⁻³)", "note": "In HSE06, r²SCAN, TASK and LAK its effect on the Fermi level is uncertain. In HSE06, r²SCAN, TASK and LAK it mixes so much with the band that its mass is rough.", "HSE06": -0.182, "r²SCAN": -0.144, "TASK": -0.156, "LAK": -0.167}], "agreement": {"margin": 0.01, "all methods": {"on_each_member's_sign": {"agree": 3, "disagree": 0}, "on_each_pair's_order": {"agree": 3, "disagree": 0}}, "TASK against r²SCAN": {"on_each_member's_sign": {"agree": 3, "disagree": 0}, "on_each_pair's_order": {"agree": 3, "disagree": 0}, "mean_difference": -0.00667, "mean_absolute_difference_as_percent_of_the_mean_size": 6.8, "mean_absolute_difference_in_changes_between_members_as_percent_of_their_mean_size": 10.8}, "LAK against r²SCAN": {"on_each_member's_sign": {"agree": 3, "disagree": 0}, "on_each_pair's_order": {"agree": 3, "disagree": 0}, "mean_difference": -0.017, "mean_absolute_difference_as_percent_of_the_mean_size": 17.4, "mean_absolute_difference_in_changes_between_members_as_percent_of_their_mean_size": 13.3}, "HSE06 against r²SCAN": {"on_each_member's_sign": {"agree": 2, "disagree": 0}, "on_each_pair's_order": {"agree": 1, "disagree": 0}, "mean_difference": -0.035, "mean_absolute_difference_as_percent_of_the_mean_size": 30.2, "mean_absolute_difference_in_changes_between_members_as_percent_of_their_mean_size": 10.7}}}, {"quantity": "the Fermi level's depth into the conduction band, in eV", "methods_and_checks": ["Plane-wave PAW calculations in VASP 6.6.1 (our patched build) of ordered supercells with the undoped lattice, on r²SCAN's structures (with rVV10 in a layered host), with no spin–orbit coupling. Our own script unfolds their bands onto the host's. The rise of the absorption edge, or of the Fermi level over the valence edge, missed our check: for 10 donors in oxides and GaN, HSE06's was always above the measured one, by a median of 0.24 eV, or 82%, and the meta-GGAs' by 0.23 to 0.29 eV. It had the right order in 39 of the 41 pairs of one lab's samples that differ by over 0.05 eV. Between two shapes of cell, for 120 donors and acceptors in r²SCAN, the dopant's effect on the Fermi level differed by a median of 0.006 eV (2% of its depth), and for one in ten by over 0.04 eV (9%). Its effect on the mass differed by under 4% of the mass for nine in ten."], "members": [{"member": "1.56% of the Te sites (2.3×10²⁰ cm⁻³)", "r²SCAN": 0.726, "TASK": 0.624, "LAK": 0.68}, {"member": "3.12% of the Te sites (4.5×10²⁰ cm⁻³)", "note": "In HSE06, r²SCAN, TASK and LAK its effect on the Fermi level is uncertain.", "HSE06": 0.993, "r²SCAN": 0.95, "TASK": 0.841, "LAK": 0.902}, {"member": "6.25% of the Te sites (9.0×10²⁰ cm⁻³)", "note": "In HSE06, r²SCAN, TASK and LAK its effect on the Fermi level is uncertain. In HSE06, r²SCAN, TASK and LAK it mixes so much with the band that its mass is rough.", "HSE06": 1.169, "r²SCAN": 1.103, "TASK": 1.01, "LAK": 1.043}], "agreement": {"margin": 0.03, "all methods": {"on_each_member's_sign": {"agree": 3, "disagree": 0}, "on_each_pair's_order": {"agree": 3, "disagree": 0}}, "TASK against r²SCAN": {"on_each_member's_sign": {"agree": 3, "disagree": 0}, "on_each_pair's_order": {"agree": 3, "disagree": 0}, "mean_difference": -0.101, "mean_absolute_difference_as_percent_of_the_mean_size": 10.9, "mean_absolute_difference_in_changes_between_members_as_percent_of_their_mean_size": 4.2}, "LAK against r²SCAN": {"on_each_member's_sign": {"agree": 3, "disagree": 0}, "on_each_pair's_order": {"agree": 3, "disagree": 0}, "mean_difference": -0.0513, "mean_absolute_difference_as_percent_of_the_mean_size": 5.5, "mean_absolute_difference_in_changes_between_members_as_percent_of_their_mean_size": 3.7}, "HSE06 against r²SCAN": {"on_each_member's_sign": {"agree": 2, "disagree": 0}, "on_each_pair's_order": {"agree": 1, "disagree": 0}, "mean_difference": 0.0545, "mean_absolute_difference_as_percent_of_the_mean_size": 5.3, "mean_absolute_difference_in_changes_between_members_as_percent_of_their_mean_size": 15.0}}}, {"quantity": "the electrons' optical mass, in free electron masses", "methods_and_checks": ["Plane-wave PAW calculations in VASP 6.6.1 (our patched build) of ordered supercells with the undoped lattice, on r²SCAN's structures (with rVV10 in a layered host), with no spin–orbit coupling. Our own script unfolds their bands onto the host's. The masses missed our check against measured plasma energies: for 10 pairs of host and dopant, HSE06's median error was 32%, and the meta-GGAs' 19 to 34%. In HSE06, Mo in In₂O₃ got no mass, and counts as a miss. P in Ge was within 1%, Sn in In₂O₃ about 10% too light, C in GaAs 45% too heavy, and Nb in SrTiO₃ 65% too light. Two labs' masses for Al in ZnO themselves differ by a factor of 1.8. Between two shapes of cell, for 120 donors and acceptors in r²SCAN, the dopant's effect on the Fermi level differed by a median of 0.006 eV (2% of its depth), and for one in ten by over 0.04 eV (9%). Its effect on the mass differed by under 4% of the mass for nine in ten."], "members": [{"member": "1.56% of the Te sites (2.3×10²⁰ cm⁻³)", "r²SCAN": 0.29, "TASK": 0.308, "LAK": 0.298}, {"member": "3.12% of the Te sites (4.5×10²⁰ cm⁻³)", "note": "In HSE06, r²SCAN, TASK and LAK its effect on the Fermi level is uncertain.", "HSE06": 0.356, "r²SCAN": 0.384, "TASK": 0.406, "LAK": 0.39}, {"member": "6.25% of the Te sites (9.0×10²⁰ cm⁻³)", "note": "In HSE06, r²SCAN, TASK and LAK its effect on the Fermi level is uncertain. In HSE06, r²SCAN, TASK and LAK it mixes so much with the band that its mass is rough.", "HSE06": 0.37, "r²SCAN": 0.381, "TASK": 0.426, "LAK": 0.377}], "agreement": {"margin": 0.03, "all methods": {"on_each_member's_sign": {"agree": 3, "disagree": 0}, "on_each_pair's_order": {"agree": 2, "disagree": 0, "too_close_to_tell": 1}}, "TASK against r²SCAN": {"on_each_member's_sign": {"agree": 3, "disagree": 0}, "on_each_pair's_order": {"agree": 2, "disagree": 0, "too_close_to_tell": 1}, "mean_difference": 0.0283, "mean_absolute_difference_as_percent_of_the_mean_size": 8.1, "mean_absolute_difference_in_changes_between_members_as_percent_of_their_mean_size": 28.7}, "LAK against r²SCAN": {"on_each_member's_sign": {"agree": 3, "disagree": 0}, "on_each_pair's_order": {"agree": 2, "disagree": 0, "too_close_to_tell": 1}, "mean_difference": 0.00333, "mean_absolute_difference_as_percent_of_the_mean_size": 1.7, "mean_absolute_difference_in_changes_between_members_as_percent_of_their_mean_size": 12.8}, "HSE06 against r²SCAN": {"on_each_member's_sign": {"agree": 2, "disagree": 0}, "on_each_pair's_order": {"agree": 0, "disagree": 0, "too_close_to_tell": 1}, "mean_difference": -0.0195, "mean_absolute_difference_as_percent_of_the_mean_size": 5.1, "mean_absolute_difference_in_changes_between_members_as_percent_of_their_mean_size": null}}}, {"quantity": "the electrons' optical mass over that of the undoped host's rigid bands with as many, less one, in %", "methods_and_checks": ["Plane-wave PAW calculations in VASP 6.6.1 (our patched build) of ordered supercells with the undoped lattice, on r²SCAN's structures (with rVV10 in a layered host), with no spin–orbit coupling. Our own script unfolds their bands onto the host's. Between two shapes of cell, for 120 donors and acceptors in r²SCAN, the dopant's effect on the Fermi level differed by a median of 0.006 eV (2% of its depth), and for one in ten by over 0.04 eV (9%). Its effect on the mass differed by under 4% of the mass for nine in ten."], "members": [{"member": "1.56% of the Te sites (2.3×10²⁰ cm⁻³)", "r²SCAN": 6.0, "TASK": 4.0, "LAK": 9.0}, {"member": "3.12% of the Te sites (4.5×10²⁰ cm⁻³)", "note": "In HSE06, r²SCAN, TASK and LAK its effect on the Fermi level is uncertain.", "HSE06": 4.0, "r²SCAN": 7.0, "TASK": 3.0, "LAK": 10.0}, {"member": "6.25% of the Te sites (9.0×10²⁰ cm⁻³)", "note": "In HSE06, r²SCAN, TASK and LAK its effect on the Fermi level is uncertain. In HSE06, r²SCAN, TASK and LAK it mixes so much with the band that its mass is rough.", "HSE06": 4.0, "r²SCAN": 4.0, "TASK": 2.0, "LAK": 4.0}], "agreement": {"margin": 8.0, "all methods": {"on_each_member's_sign": {"agree": 0, "disagree": 0, "too_close_to_tell": 3}, "on_each_pair's_order": {"agree": 0, "disagree": 0, "too_close_to_tell": 3}}, "TASK against r²SCAN": {"on_each_member's_sign": {"agree": 0, "disagree": 0, "too_close_to_tell": 3}, "on_each_pair's_order": {"agree": 0, "disagree": 0, "too_close_to_tell": 3}, "mean_difference": -2.67, "mean_absolute_difference_as_percent_of_the_mean_size": null, "mean_absolute_difference_in_changes_between_members_as_percent_of_their_mean_size": null}, "LAK against r²SCAN": {"on_each_member's_sign": {"agree": 0, "disagree": 0, "too_close_to_tell": 3}, "on_each_pair's_order": {"agree": 0, "disagree": 0, "too_close_to_tell": 3}, "mean_difference": 2.0, "mean_absolute_difference_as_percent_of_the_mean_size": null, "mean_absolute_difference_in_changes_between_members_as_percent_of_their_mean_size": null}, "HSE06 against r²SCAN": {"on_each_member's_sign": {"agree": 0, "disagree": 0, "too_close_to_tell": 2}, "on_each_pair's_order": {"agree": 0, "disagree": 0, "too_close_to_tell": 1}, "mean_difference": -1.5, "mean_absolute_difference_as_percent_of_the_mean_size": null, "mean_absolute_difference_in_changes_between_members_as_percent_of_their_mean_size": null}}}, {"quantity": "the rise of the vertical absorption edge with electrons, at the undoped lattice, in eV", "methods_and_checks": ["Plane-wave PAW calculations in VASP 6.6.1 (our patched build) of ordered supercells with the undoped lattice, on r²SCAN's structures (with rVV10 in a layered host), with no spin–orbit coupling. Our own script unfolds their bands onto the host's. None of these functionals has the carriers' dynamical screening, which narrows a real doped crystal's gap, and only the hybrid has part of their exchange. The rise of the absorption edge, or of the Fermi level over the valence edge, missed our check: for 10 donors in oxides and GaN, HSE06's was always above the measured one, by a median of 0.24 eV, or 82%, and the meta-GGAs' by 0.23 to 0.29 eV. It had the right order in 39 of the 41 pairs of one lab's samples that differ by over 0.05 eV."], "members": [{"member": "1.56% of the Te sites (2.3×10²⁰ cm⁻³)", "r²SCAN": 0.723, "TASK": 0.621, "LAK": 0.665}, {"member": "3.12% of the Te sites (4.5×10²⁰ cm⁻³)", "note": "In HSE06, r²SCAN, TASK and LAK its effect on the Fermi level is uncertain.", "HSE06": 0.968, "r²SCAN": 0.951, "TASK": 0.842, "LAK": 0.886}, {"member": "6.25% of the Te sites (9.0×10²⁰ cm⁻³)", "note": "In HSE06, r²SCAN, TASK and LAK its effect on the Fermi level is uncertain. In HSE06, r²SCAN, TASK and LAK it mixes so much with the band that its mass is rough.", "HSE06": 1.106, "r²SCAN": 1.068, "TASK": 0.975, "LAK": 0.985}], "agreement": {"margin": 0.03, "all methods": {"on_each_member's_sign": {"agree": 3, "disagree": 0}, "on_each_pair's_order": {"agree": 3, "disagree": 0}}, "TASK against r²SCAN": {"on_each_member's_sign": {"agree": 3, "disagree": 0}, "on_each_pair's_order": {"agree": 3, "disagree": 0}, "mean_difference": -0.101, "mean_absolute_difference_as_percent_of_the_mean_size": 11.1, "mean_absolute_difference_in_changes_between_members_as_percent_of_their_mean_size": 4.6}, "LAK against r²SCAN": {"on_each_member's_sign": {"agree": 3, "disagree": 0}, "on_each_pair's_order": {"agree": 3, "disagree": 0}, "mean_difference": -0.0687, "mean_absolute_difference_as_percent_of_the_mean_size": 7.5, "mean_absolute_difference_in_changes_between_members_as_percent_of_their_mean_size": 7.2}, "HSE06 against r²SCAN": {"on_each_member's_sign": {"agree": 2, "disagree": 0}, "on_each_pair's_order": {"agree": 1, "disagree": 0}, "mean_difference": 0.0275, "mean_absolute_difference_as_percent_of_the_mean_size": 2.7, "mean_absolute_difference_in_changes_between_members_as_percent_of_their_mean_size": 17.9}}}, {"quantity": "the lattice's mean linear strain over the dopants' density, in Å³", "methods_and_checks": [{"for": ["1.56% of the Te sites (2.3×10²⁰ cm⁻³)"], "about": "r²SCAN in VASP 6.6.1 (our patched build): the stress of an ordered supercell, relaxed at the undoped lattice, over the host's stiffness. Against measured lattices, for 17 dopants in Si, Ge, diamond, GaAs, GaSb and two oxides, the median error in the strain over the dopants' density was 0.25 Å³, or 9%, with every sign right, which passed our check. In those oxides, Nb's in SrTiO₃ was 1% too large, and Sn's in In₂O₃ 37% too small. It has no layered host."}, {"for": ["3.12% of the Te sites (4.5×10²⁰ cm⁻³)", "6.25% of the Te sites (9.0×10²⁰ cm⁻³)"], "about": "r²SCAN in VASP 6.6.1 (our patched build): the stress of an ordered supercell, relaxed at the undoped lattice, over the host's stiffness. Against measured lattices, for 17 dopants in Si, Ge, diamond, GaAs, GaSb and two oxides, the median error in the strain over the dopants' density was 0.25 Å³, or 9%, with every sign right, which passed our check. In those oxides, Nb's in SrTiO₃ was 1% too large, and Sn's in In₂O₃ 37% too small. It has no layered host. "}], "members": [{"member": "1.56% of the Te sites (2.3×10²⁰ cm⁻³)", "r²SCAN": 1.89}, {"member": "3.12% of the Te sites (4.5×10²⁰ cm⁻³)", "note": "In HSE06, r²SCAN, TASK and LAK its effect on the Fermi level is uncertain.", "r²SCAN": 1.01}, {"member": "6.25% of the Te sites (9.0×10²⁰ cm⁻³)", "note": "In HSE06, r²SCAN, TASK and LAK its effect on the Fermi level is uncertain. In HSE06, r²SCAN, TASK and LAK it mixes so much with the band that its mass is rough.", "r²SCAN": 0.15}]}]}